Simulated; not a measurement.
{"series": "Ru(acac)3* + O* → Ru(CH3C(O)CHC(CH2)O)(acac)2* + OH* (acac is acetylacetonate, C5H7O2), on the clean faces of conductors", "what_changes": "the face", "about": "These values are gathered from the members' own records, and the series may have further members that aren't given here. A pair of members is compared in the methods that have both. The methods disagree on it if two put it in opposite orders, each by more than any stated margin, and it's otherwise too close to tell if one is within that margin. Signs are counted likewise. A percentage is null where the mean size is within the margin. Agreement between methods doesn't show that they're right.", "quantities": [{"quantity": "the reaction's energy, in eV", "methods_and_checks": ["Plane-wave PAW DFT. rev-vdW-DF2 made the structures and vibrations, from starts that learned potentials proposed, and r²SCAN+rVV10, optB88-vdW and RPBE are single points on those structures. optB88-vdW is close kin to rev-vdW-DF2, so their agreement shows little, and RPBE has no dispersion, so it binds large fragments too weakly. A star marks what is adsorbed. Each fragment is alone in its cell on a clean face, where a film that grows is crowded and rough. Energies are electronic, with no zero-point energy unless they say so. Against 9 binding energies of H, O and small molecules on Ru, Rh and Ir, derived from measurements, the mean absolute error was 0.33 eV (29% of the mean size) in rev-vdW-DF2, 0.49 (43%) in r²SCAN+rVV10, 0.33 (29%) in optB88-vdW and 0.29 (25%) in RPBE. In rev-vdW-DF2, all of them were too strong. RPBE's error is mostly that of NH₃ and two alkanes, which it binds too weakly or not at all. In rev-vdW-DF2, 7 differences between them of over 0.2 eV (0.61 on average) were 25% off, and 100% had the right sign. So rev-vdW-DF2 missed our pass mark (0.2 eV and 25%, with differences under 50% off and 85% right in sign). Trends between faces are barely tested. No measured case had a halogen, a precursor or a large ligand, or was on Mo or a compound. In all 26 whole reactions that were checked against tabulated enthalpies (of metal halides, carbonyls and RuO₄), all four methods put the way from the gaseous precursor to the film too far uphill, by a mean 1.6 to 1.9 eV a molecule (47% to 57% of the mean size). Their spread doesn't show this error, and how it's shared among the steps is unknown."], "members": [{"member": "Ru(0001)", "note": "Ru(acac)3* is taken as it lands from the gas, with no full bond from its Ru to the slab. A form with one may be much lower, and may be the one in which it lands on another face. ", "rev-vdW-DF2": -1.04, "r²SCAN+rVV10": -1.44, "optB88-vdW": -0.81, "RPBE": 0.28}, {"member": "Ru(10-11)", "rev-vdW-DF2": -0.09, "r²SCAN+rVV10": -0.14, "optB88-vdW": -0.12, "RPBE": -0.05}, {"member": "Ru(10-15)", "rev-vdW-DF2": -0.42, "r²SCAN+rVV10": -0.46, "optB88-vdW": -0.31, "RPBE": 0.15}], "agreement": {"margin": 0.05, "all methods but RPBE": {"on_each_member's_sign": {"agree": 3, "disagree": 0}, "on_each_pair's_order": {"agree": 3, "disagree": 0}}, "all methods": {"on_each_member's_sign": {"agree": 0, "disagree": 2, "too_close_to_tell": 1}, "on_each_pair's_order": {"agree": 0, "disagree": 3}}, "r²SCAN+rVV10 against rev-vdW-DF2": {"on_each_member's_sign": {"agree": 3, "disagree": 0}, "on_each_pair's_order": {"agree": 3, "disagree": 0}, "mean_difference": -0.163, "mean_absolute_difference_as_percent_of_the_mean_size": 31.6, "mean_absolute_difference_in_changes_between_members_as_percent_of_their_mean_size": 37.9}, "optB88-vdW against rev-vdW-DF2": {"on_each_member's_sign": {"agree": 3, "disagree": 0}, "on_each_pair's_order": {"agree": 3, "disagree": 0}, "mean_difference": 0.103, "mean_absolute_difference_as_percent_of_the_mean_size": 23.9, "mean_absolute_difference_in_changes_between_members_as_percent_of_their_mean_size": 27.4}, "RPBE against rev-vdW-DF2": {"on_each_member's_sign": {"agree": 0, "disagree": 2, "too_close_to_tell": 1}, "on_each_pair's_order": {"agree": 0, "disagree": 3}, "mean_difference": 0.643, "mean_absolute_difference_as_percent_of_the_mean_size": 124.5, "mean_absolute_difference_in_changes_between_members_as_percent_of_their_mean_size": 134.7}}}, {"quantity": "the barrier, as the rise from the reactants to the highest of them, the top and the products, in eV", "methods_and_checks": ["Plane-wave PAW DFT. rev-vdW-DF2 made the structures and vibrations, from starts that learned potentials proposed, and r²SCAN+rVV10, optB88-vdW and RPBE are single points on those structures. optB88-vdW is close kin to rev-vdW-DF2, so their agreement shows little, and RPBE has no dispersion, so it binds large fragments too weakly. A star marks what is adsorbed. Each fragment is alone in its cell on a clean face, where a film that grows is crowded and rough. Energies are electronic, with no zero-point energy unless they say so. Against 15 barriers of small molecules on Ru, Rh, Ir and NiAl, derived from measurements (three are those of functionals that match molecular beams, one of them RPBE), the mean absolute error was 0.41 eV (46% of the mean size) in rev-vdW-DF2, 0.50 (55%) in r²SCAN+rVV10, 0.35 (39%) in optB88-vdW and 0.16 (18%) in RPBE. On average rev-vdW-DF2 put the 7 from the gas 0.56 eV (77%) too low, the 5 splittings on the surface 0.29 eV (31%) too low and the 3 recombinations 0.28 eV (22%) too high. In rev-vdW-DF2, 29 differences between them of over 0.2 eV (0.87 on average) were 58% off, and 86% had the right sign. So rev-vdW-DF2 missed our pass mark (0.2 eV and 25%, with differences under 50% off and 85% right in sign). RPBE met it. Trends between faces are barely tested. No measured case had a halogen, a precursor or a large ligand, or was on Mo or a silicide. In all 26 whole reactions that were checked against tabulated enthalpies (of metal halides, carbonyls and RuO₄), all four methods put the way from the gaseous precursor to the film too far uphill, by a mean 1.6 to 1.9 eV a molecule (47% to 57% of the mean size). Their spread doesn't show this error, and how it's shared among the steps is unknown."], "members": [{"member": "Ru(0001)", "note": "Ru(acac)3* is taken as it lands from the gas, with no full bond from its Ru to the slab. A form with one may be much lower, and may be the one in which it lands on another face. ", "rev-vdW-DF2": 1.26, "r²SCAN+rVV10": 1.28, "optB88-vdW": 1.26, "RPBE": 1.16}, {"member": "Ru(10-11)", "rev-vdW-DF2": 0.98, "r²SCAN+rVV10": 1.06, "optB88-vdW": 0.91, "RPBE": 0.9}, {"member": "Ru(10-15)", "rev-vdW-DF2": 1.2, "r²SCAN+rVV10": 1.06, "optB88-vdW": 1.44, "RPBE": 1.95}], "agreement": {"margin": 0.05, "all methods but RPBE": {"on_each_member's_sign": {"agree": 3, "disagree": 0}, "on_each_pair's_order": {"agree": 1, "disagree": 1, "too_close_to_tell": 1}}, "all methods": {"on_each_member's_sign": {"agree": 3, "disagree": 0}, "on_each_pair's_order": {"agree": 1, "disagree": 1, "too_close_to_tell": 1}}, "r²SCAN+rVV10 against rev-vdW-DF2": {"on_each_member's_sign": {"agree": 3, "disagree": 0}, "on_each_pair's_order": {"agree": 2, "disagree": 0, "too_close_to_tell": 1}, "mean_difference": -0.0133, "mean_absolute_difference_as_percent_of_the_mean_size": 7.0, "mean_absolute_difference_in_changes_between_members_as_percent_of_their_mean_size": 78.6}, "optB88-vdW against rev-vdW-DF2": {"on_each_member's_sign": {"agree": 3, "disagree": 0}, "on_each_pair's_order": {"agree": 2, "disagree": 1}, "mean_difference": 0.0567, "mean_absolute_difference_as_percent_of_the_mean_size": 9.0, "mean_absolute_difference_in_changes_between_members_as_percent_of_their_mean_size": 110.7}, "RPBE against rev-vdW-DF2": {"on_each_member's_sign": {"agree": 3, "disagree": 0}, "on_each_pair's_order": {"agree": 2, "disagree": 1}, "mean_difference": 0.19, "mean_absolute_difference_as_percent_of_the_mean_size": 27.0, "mean_absolute_difference_in_changes_between_members_as_percent_of_their_mean_size": 303.6}}}]}